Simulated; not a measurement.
{"subject": "A step of wet etching: the Si–Si bond of Si(SiH₃)₂(OH)–SiH₃, attacked in water by F⁻ with NH₄⁺, with 3 further water molecules", "context": "The cluster is a free molecule that stands for one site of silicon, with no lattice to hold it. The etchant is met in ammonium fluoride. Clusters and etchants are crossed systematically, so this needn't be a workable etch, and one step's rate isn't a film's etch rate.", "cluster_smiles": "O[Si:1]([SiH3])([SiH3])[SiH3:2]", "etchant_smiles": "[F-:3].[NH4+]", "numbered_atoms": "1 is the centre, 2 leaves it, and 3 or an atom like it attacks. Protons on N, O, S and halogens are free to move, so the names are of the starting forms.", "total_charge": 0, "method": {"search": "A learned potential (OrbMol-v2), with a correction for the solvent that we fitted to DFT, searched at random for the complexes, intermediates and saddles, with protons passing directly or by way of the other molecules. It kept only paths on which the named etchant breaks the named bond, though a water may bind the centre too, and which leave the cluster's other bonds whole. So an attack by another of the molecules, on another bond or on a capping group may be faster. Most of that search ran on a quicker network that we taught to copy the potential, which then refined the lowest. All structures are closed shells, so no path by way of radicals, or of the solid's own electrons and holes, was searched.", "structures_and_vibrations": "B3LYP-D4 in PySCF, in a C-PCM continuum of water with SMD's radii (but at least 2 Å for metals), then converged the lowest candidates, followed each saddle downhill to both its ends by relaxations in short steps, and gave the vibrations, by differences of its forces. Its basis is def2-SVP on H to F, and def2-TZVP on heavier atoms without the main groups' f functions, with diffuse functions on N, chalcogens and halogens. Every structure, vibration and energy here is from DFT or beyond. ", "energies": "Final energies are single points by PySCF, in the def2-TZVPD basis with density fitting, in SMD's continuum of water at 25 °C, with SMD18's radii for Br and I and at least 2 Å for each metal. Elements past Kr have def2's scalar-relativistic core potentials, and there is no other relativity, no spin–orbit coupling and no counterpoise correction. The second continuum is C-PCM, with 1.2 times the van der Waals radii (1.32 Å for H, and at least 2.4 Å for metals) and no surface tensions. The values in a vacuum are on the same structures. There most ions with two or more negative charges don't bind their last electrons, which only the basis holds in. CCSD(T) is a composite estimate of its basis limit in a vacuum, with ωB97M-V's solvation energy added: Hartree–Fock in quadruple zeta, MP2's correlation extrapolated from triple and quadruple zeta (both by PySCF), and Psi4's DLPNO-CCSD(T) less its local MP2 in triple zeta, with its normal cut-offs, but for a tight one on pairs and looser ones on triples. The bases are jun-cc-pV(n+d)Z for H, B to F and Al to Cl, cc-pwCVnZ for the d block, and aug-cc-pwCVnZ less its highest diffuse shell for the heavier p block, with core potentials from Cu on. The d block's outer cores and the heavier p block's d shells are correlated, and other cores are frozen. On 14 small reactions of ours, the local approximation was 0.014 eV (0.6% of their mean size) from canonical CCSD(T) on average, and at most 0.04 eV (3%), and bound every complex a little too weakly.", "charges_and_bond_orders": "Charges, Wiberg's bond orders (both in intrinsic atomic orbitals) and frontier levels are ωB97M-V's in SMD. Atoms are numbered by their lines in that point's own structure, and angles are in degrees.", "free_energies": "A free energy adds to each method's energy the zero-point and thermal terms of a rigid rotor and harmonic oscillator, with Grimme's free-rotor entropy for soft modes, at 1 mol/L. Each state is the lowest arrangement that was found for it, with no symmetry number or entropy of conformers, so values are for one bond. Changes of conformer and of hydrogen bonds, the moves of protons away from an intermediate's centre or within the reactants' and products' complexes, and a metal's uptake of water are all taken to be fast.", "barriers_and_rates": "The barrier is the largest rise in free energy along the path, from the separate reactants, their complex, or any intermediate that is reached before that rise's top. B3LYP-D4, with estimated thermal terms, judges which minima off the path are so reached. But where such a minimum seemed deep enough to raise the barrier, and its way in lay within about 30 kJ/mol of that top, ωB97M-V at 25 °C settles it for all methods. Every method's barrier is along the path that is lowest by ωB97M-V, which needn't be its own lowest. Rates are Eyring's, with no tunnelling or recrossing. The continuum is that of pure water at 25 °C at every temperature, which is a rough stand-in for a hot or concentrated bath, and its own entropy is counted in the energy. Bringing molecules together costs a gas's entropy here, so a barrier from the separate reactants probably grows too fast with temperature, by roughly 15 kJ/mol in 100 K, and these rates give no reliable activation energy."}, "known_errors": "These calculations missed their check against measurements, in every method. On 31 measured rates of molecules in water, ωB97M-V's barriers are 13 kJ/mol (17%) off on average, which is over a hundredfold in rate. It orders 49 of 53 clearly different pairs of molecules' rates rightly, but its differences are about as far off as the measured ones are large. Against 19 etch rates of Si, Ge and their compounds, each taken as one site's barrier, it's 27 kJ/mol (30%) off, and orders only 16 of 21 clear pairs rightly, so it doesn't predict selectivities. Its 22 activation energies are 30 kJ/mol (51%) too low on average. No molecule tested an oxidation, fluoride's attack on Si, or any bond of Si or Ge but Si–O, and nothing tested HfO₂, ZrO₂, a low-k film or any III–V compound but AlN. For Si–Si and Si–H bonds, ωB97M-V's barriers are 4 kJ/mol (5%) off on average against five etch rates of silicon, in baths with no oxidant. In our own tests, three new searches in place of the one, with an earlier and less thorough way of following them up, moved 102 barriers by 4 kJ/mol (6%) on average, 13 of them by over 10, and by at most 26. Converging and vibrating the structures again in a triple-zeta basis on every atom moved 21 smaller cases' barriers by 1.2 kJ/mol (1.4%) on average, and by at most 4. The forces leave out the grid's response. Adding it, on a finer grid, moved 34 structures' free energies by 0.3 kJ/mol on average (0.4% of a typical barrier), and by at most 3.", "separate_reactants": {"about": "The zero of every level is the cluster alone at 1 mol/L, and the etchant together with its waters at 1 mol/L, each in the continuum. That leaves out the coming together of F⁻ and NH₄⁺ from a dilute bath, whose free energy is −6 kJ/mol by ωB97M-V at 1 mol/L, from three waters round each. The etchant's waters are arranged as in a further search, for forms with fewer hydrogen bonds, whose softer vibrations lower the free energy. ", "cluster": {"centre": "Si2", "centre's_charge": 0.52, "centre's_neighbours": [{"atoms": "Si2–Si5", "group": "SiH₃, which leaves", "length_ang": 2.355, "bond_order": 0.95, "charge": 0.36}, {"atoms": "Si2–O1", "group": "OH", "length_ang": 1.682, "bond_order": 0.74, "charge": -0.9, "hydrogen_bonds_accepted": 0, "angle_from_the_leaving_atom": 111}, {"atoms": "Si2–Si3", "group": "SiH₃", "length_ang": 2.348, "bond_order": 0.97, "charge": 0.39, "angle_from_the_leaving_atom": 110}, {"atoms": "Si2–Si4", "group": "SiH₃", "length_ang": 2.355, "bond_order": 0.95, "charge": 0.36, "angle_from_the_leaving_atom": 109}], "highest_filled_eV": -9.275, "lowest_empty_eV": 0.667}, "etchant_with_its_waters": {"molecules": "F⁻ + NH₄⁺ + 3 H₂O", "highest_filled_eV": -11.274, "imaginary_modes_counted_as_real_per_cm": ["50i", "33i", "23i", "15i"]}}, "mechanism": "associative: the centre takes a new group, and the bond breaks afterwards", "lowest_path_found": [{"point": "the reactants' complex", "molecules": "Si₄H₁₀O + F⁻ + NH₄⁺ + 3 H₂O", "free_energy_at_25_C_kJ_per_mol": {"ωB97M-V": 31.5, "PBE0-D3(BJ)": 23.0, "r²SCAN-D4": 24.7, "LC-ωPBE-D3(BJ)": 33.3, "ωB97M-V in C-PCM": 24.3}, "energy_without_thermal_terms_by_ωB97M-V_kJ_per_mol": -45.7, "centre": "Si2", "centre's_charge": 0.52, "centre's_neighbours": [{"atoms": "Si2–Si5", "group": "SiH₃, which leaves", "length_ang": 2.349, "bond_order": 0.97, "charge": 0.38}, {"atoms": "Si2–O1", "group": "OH", "length_ang": 1.664, "bond_order": 0.76, "charge": -0.91, "hydrogen_bonds_accepted": 1, "angle_from_the_leaving_atom": 107}, {"atoms": "Si2–Si3", "group": "SiH₃", "length_ang": 2.357, "bond_order": 0.95, "charge": 0.34, "angle_from_the_leaving_atom": 108}, {"atoms": "Si2–Si4", "group": "SiH₃", "length_ang": 2.356, "bond_order": 0.95, "charge": 0.36, "angle_from_the_leaving_atom": 110}]}, {"point": "saddle 1", "what": "Between the two ends of its descents, Si2–F6 forms.", "unstable_mode_per_cm": "88i", "that_mode_mostly_changes": ["Si2–F6"], "free_energy_at_25_C_kJ_per_mol": {"ωB97M-V": 59.7, "PBE0-D3(BJ)": 64.3, "r²SCAN-D4": 59.6, "LC-ωPBE-D3(BJ)": 70.5, "ωB97M-V in C-PCM": 49.6}, "energy_without_thermal_terms_by_ωB97M-V_kJ_per_mol": -19.4, "centre": "Si2", "centre's_charge": 0.63, "centre's_neighbours": [{"atoms": "Si2–Si5", "group": "SiH₃, which leaves", "length_ang": 2.387, "bond_order": 0.89, "charge": 0.26}, {"atoms": "Si2–O1", "group": "OH", "length_ang": 1.689, "bond_order": 0.71, "charge": -0.88, "hydrogen_bonds_accepted": 1, "angle_from_the_leaving_atom": 96}, {"atoms": "Si2–Si3", "group": "SiH₃", "length_ang": 2.348, "bond_order": 0.94, "charge": 0.35, "angle_from_the_leaving_atom": 102}, {"atoms": "Si2–Si4", "group": "SiH₃", "length_ang": 2.346, "bond_order": 0.94, "charge": 0.37, "angle_from_the_leaving_atom": 102}, {"atoms": "Si2–F6", "group": "F", "length_ang": 2.201, "bond_order": 0.17, "charge": -0.7, "hydrogen_bonds_accepted": 1, "angle_from_the_leaving_atom": 180}]}, {"point": "intermediate 1", "what": "an adduct", "molecules": "Si₄H₁₀OF⁻ + NH₄⁺ + 3 H₂O", "free_energy_at_25_C_kJ_per_mol": {"ωB97M-V": 46.7, "PBE0-D3(BJ)": 54.3, "r²SCAN-D4": 52.1, "LC-ωPBE-D3(BJ)": 53.9, "ωB97M-V in C-PCM": 39.7}, "energy_without_thermal_terms_by_ωB97M-V_kJ_per_mol": -32.2, "centre": "Si2", "centre's_charge": 0.52, "centre's_neighbours": [{"atoms": "Si2–Si5", "group": "SiH₃, which leaves", "length_ang": 2.342, "bond_order": 0.96, "charge": 0.37}, {"atoms": "Si2–O1", "group": "OH", "length_ang": 1.746, "bond_order": 0.6, "charge": -0.9, "hydrogen_bonds_accepted": 1, "angle_from_the_leaving_atom": 105}, {"atoms": "Si2–Si3", "group": "SiH₃", "length_ang": 2.337, "bond_order": 0.97, "charge": 0.39, "angle_from_the_leaving_atom": 119}, {"atoms": "Si2–Si4", "group": "SiH₃", "length_ang": 2.342, "bond_order": 0.96, "charge": 0.39, "angle_from_the_leaving_atom": 112}, {"atoms": "Si2–F6", "group": "F", "length_ang": 2.277, "bond_order": 0.16, "charge": -0.7, "hydrogen_bonds_accepted": 1, "angle_from_the_leaving_atom": 77}]}, {"point": "saddle 2", "what": "Between the two ends of its descents, Si2–Si5 breaks.", "unstable_mode_per_cm": "83i", "that_mode_mostly_changes": ["Si2–Si5"], "free_energy_at_25_C_kJ_per_mol": {"ωB97M-V": 74.4, "PBE0-D3(BJ)": 78.2, "r²SCAN-D4": 80.3, "LC-ωPBE-D3(BJ)": 97.4, "ωB97M-V in C-PCM": 66.9}, "energy_without_thermal_terms_by_ωB97M-V_kJ_per_mol": 1.9, "note": "By ωB97M-V, with the thermal terms, it lies under a neighbouring minimum, and so is no barrier from that side.", "centre": "Si2", "centre's_charge": 1.07, "centre's_neighbours": [{"atoms": "Si2–Si5", "group": "SiH₃, which leaves", "length_ang": 3.482, "bond_order": 0.15, "charge": -0.24}, {"atoms": "Si2–O1", "group": "OH", "length_ang": 1.662, "bond_order": 0.74, "charge": -0.89, "hydrogen_bonds_accepted": 1, "angle_from_the_leaving_atom": 94}, {"atoms": "Si2–Si3", "group": "SiH₃", "length_ang": 2.349, "bond_order": 0.94, "charge": 0.33, "angle_from_the_leaving_atom": 72}, {"atoms": "Si2–Si4", "group": "SiH₃", "length_ang": 2.35, "bond_order": 0.93, "charge": 0.32, "angle_from_the_leaving_atom": 70}, {"atoms": "Si2–F6", "group": "F", "length_ang": 1.663, "bond_order": 0.55, "charge": -0.61, "hydrogen_bonds_accepted": 0, "angle_from_the_leaving_atom": 167}], "other_imaginary_modes_counted_as_real_per_cm": ["21i"]}, {"point": "intermediate 2", "what": "an intermediate with the bond broken and a new group on the centre", "molecules": "Si₃H₇OF + SiH₃⁻ + NH₄⁺ + 3 H₂O", "free_energy_at_25_C_kJ_per_mol": {"ωB97M-V": 75.6, "PBE0-D3(BJ)": 79.3, "r²SCAN-D4": 75.8, "LC-ωPBE-D3(BJ)": 101.1, "ωB97M-V in C-PCM": 68.2}, "energy_without_thermal_terms_by_ωB97M-V_kJ_per_mol": 5.7, "centre": "Si2", "centre's_charge": 1.08, "centre's_neighbours": [{"atoms": "Si2–Si5", "group": "SiH₃, which leaves", "length_ang": 4.133, "bond_order": 0, "charge": -0.2}, {"atoms": "Si2–O1", "group": "OH", "length_ang": 1.636, "bond_order": 0.83, "charge": -0.9, "hydrogen_bonds_accepted": 1, "angle_from_the_leaving_atom": 44}, {"atoms": "Si2–Si3", "group": "SiH₃", "length_ang": 2.36, "bond_order": 0.93, "charge": 0.33, "angle_from_the_leaving_atom": 78}, {"atoms": "Si2–Si4", "group": "SiH₃", "length_ang": 2.351, "bond_order": 0.95, "charge": 0.36, "angle_from_the_leaving_atom": 152}, {"atoms": "Si2–F6", "group": "F", "length_ang": 1.657, "bond_order": 0.57, "charge": -0.59, "hydrogen_bonds_accepted": 1, "angle_from_the_leaving_atom": 92}]}, {"point": "saddle 3", "what": "Between the two ends of its descents, H11 moves from O1 to Si5.", "unstable_mode_per_cm": "861i", "that_mode_mostly_changes": ["O1–H11", "Si5–H11"], "free_energy_at_25_C_kJ_per_mol": {"ωB97M-V": 72.2, "PBE0-D3(BJ)": 73.6, "r²SCAN-D4": 65.3, "LC-ωPBE-D3(BJ)": 95.1, "ωB97M-V in C-PCM": 63.1}, "energy_without_thermal_terms_by_ωB97M-V_kJ_per_mol": 15.1, "note": "By ωB97M-V, with the thermal terms, it lies under a neighbouring minimum, and so is no barrier from that side.", "centre": "Si2", "centre's_charge": 1.08, "centre's_neighbours": [{"atoms": "Si2–Si5", "group": "SiH₃, which leaves", "length_ang": 4.079, "bond_order": 0, "charge": -0.06}, {"atoms": "Si2–O1", "group": "OH", "length_ang": 1.622, "bond_order": 0.88, "charge": -0.94, "hydrogen_bonds_accepted": 1, "angle_from_the_leaving_atom": 42}, {"atoms": "Si2–Si3", "group": "SiH₃", "length_ang": 2.353, "bond_order": 0.94, "charge": 0.34, "angle_from_the_leaving_atom": 150}, {"atoms": "Si2–Si4", "group": "SiH₃", "length_ang": 2.362, "bond_order": 0.93, "charge": 0.32, "angle_from_the_leaving_atom": 78}, {"atoms": "Si2–F6", "group": "F", "length_ang": 1.663, "bond_order": 0.56, "charge": -0.59, "hydrogen_bonds_accepted": 1, "angle_from_the_leaving_atom": 96}], "other_changing_bonds": [{"atoms": "O1–H11", "length_ang": 1.166, "bond_order": 0.46}, {"atoms": "Si5–H11", "length_ang": 1.913, "bond_order": 0.46}], "other_imaginary_modes_counted_as_real_per_cm": ["8i"]}, {"point": "the products' complex", "molecules": "Si₃H₆OF⁻ + SiH₄ + NH₄⁺ + 3 H₂O", "free_energy_at_25_C_kJ_per_mol": {"ωB97M-V": -52.5, "PBE0-D3(BJ)": -36.6, "r²SCAN-D4": -48.6, "LC-ωPBE-D3(BJ)": -37.2, "ωB97M-V in C-PCM": -56.3}, "energy_without_thermal_terms_by_ωB97M-V_kJ_per_mol": -114.0, "centre": "Si2", "centre's_charge": 1.14, "centre's_neighbours": [{"atoms": "Si2–Si5", "group": "SiH₄, which leaves", "length_ang": 4.52, "bond_order": 0, "charge": 0.56}, {"atoms": "Si2–O1", "group": "O", "length_ang": 1.596, "bond_order": 0.95, "charge": -1.02, "hydrogen_bonds_accepted": 3}, {"atoms": "Si2–Si3", "group": "SiH₃", "length_ang": 2.366, "bond_order": 0.91, "charge": 0.28}, {"atoms": "Si2–Si4", "group": "SiH₃", "length_ang": 2.369, "bond_order": 0.9, "charge": 0.28}, {"atoms": "Si2–F6", "group": "F", "length_ang": 1.658, "bond_order": 0.56, "charge": -0.61, "hydrogen_bonds_accepted": 0}]}], "barrier": {"at_25_C_kJ_per_mol": {"ωB97M-V": 75.6, "PBE0-D3(BJ)": 79.3, "r²SCAN-D4": 80.3, "LC-ωPBE-D3(BJ)": 101.1, "ωB97M-V in C-PCM": 68.2}, "range_over_the_methods_kJ_per_mol": 32.9, "that_range_as_percent_of_ωB97M-V's_barrier": 43, "by_ωB97M-V_it_runs": "from the separate reactants to intermediate 2", "its_parts_by_ωB97M-V_kJ_per_mol": {"energy_in_a_vacuum": -57.6, "the_continuum": 63.3, "zero_point_energy": 7.2, "thermal_enthalpy": -3.7, "minus_T_times_entropy": 66.4}, "the_same_rise_by_the_structures'_B3LYP-D4_kJ_per_mol": 91.6}, "rates": [{"celsius": 25, "barrier_by_ωB97M-V_kJ_per_mol": 75.6, "log10_of_the_rate_per_second_with_1_mol_per_L_of_etchant_with_its_parts_together": {"ωB97M-V": -0.5, "PBE0-D3(BJ)": -1.1, "r²SCAN-D4": -1.3, "LC-ωPBE-D3(BJ)": -4.9, "ωB97M-V in C-PCM": 0.8}}, {"celsius": 80, "barrier_by_ωB97M-V_kJ_per_mol": 87.1, "log10_of_the_rate_per_second_with_1_mol_per_L_of_etchant_with_its_parts_together": {"ωB97M-V": 0.0, "PBE0-D3(BJ)": -0.6, "r²SCAN-D4": -0.7, "LC-ωPBE-D3(BJ)": -3.8, "ωB97M-V in C-PCM": 1.1}}], "another_path": {"mechanism": "direct: no adduct of the new group was found to lie on the path", "points": ["the reactants' complex", {"point": "held point 1", "what": "No lower saddle was found for this part, in which Si2–F6 forms and Si2–Si5 breaks. In its place this is the structure relaxed with Si2–Si5 held apart, from which DFT falls to the bonded side when it's let go.", "force_left_on_that_bond_eV_per_ang": 0.06, "free_energy_at_25_C_kJ_per_mol": {"ωB97M-V": 84.1, "PBE0-D3(BJ)": 93.2, "r²SCAN-D4": 94.8, "LC-ωPBE-D3(BJ)": 106.6, "ωB97M-V in C-PCM": 84.8}, "energy_without_thermal_terms_by_ωB97M-V_kJ_per_mol": 16.1, "centre": "Si2", "centre's_charge": 1.07, "centre's_neighbours": [{"atoms": "Si2–Si5", "group": "SiH₃, which leaves", "length_ang": 3.818, "bond_order": 0.07, "charge": -0.29}, {"atoms": "Si2–O1", "group": "OH", "length_ang": 1.652, "bond_order": 0.79, "charge": -0.88, "hydrogen_bonds_accepted": 1, "angle_from_the_leaving_atom": 100}, {"atoms": "Si2–Si3", "group": "SiH₃", "length_ang": 2.355, "bond_order": 0.94, "charge": 0.33, "angle_from_the_leaving_atom": 68}, {"atoms": "Si2–Si4", "group": "SiH₃", "length_ang": 2.35, "bond_order": 0.95, "charge": 0.34, "angle_from_the_leaving_atom": 66}, {"atoms": "Si2–F6", "group": "F", "length_ang": 1.668, "bond_order": 0.55, "charge": -0.59, "hydrogen_bonds_accepted": 1, "angle_from_the_leaving_atom": 156}]}, "intermediate 2", "saddle 3", "the products' complex"], "barrier_at_25_C_kJ_per_mol": {"ωB97M-V": 84.1, "PBE0-D3(BJ)": 93.2, "r²SCAN-D4": 94.8, "LC-ωPBE-D3(BJ)": 106.6, "ωB97M-V in C-PCM": 84.8}}, "net_reaction": {"about": "That bond's reaction with the neutral reagent, between separate molecules in the continuum with no explicit water, each at 1 mol/L but for water, which is pure. Against eight measured equilibria, ωB97M-V's net reactions are 28 kJ/mol (109%) too favourable for the four in which HF replaces a borate's OH, and 6 (47%) off on average for the rest. Against the NBS tables (Wagman et al., J. Phys. Chem. Ref. Data 11, Suppl. 2, 1982), ωB97M-V in SMD hydrates a lone HF 14 kJ/mol (43%) too weakly, and a water 4 kJ/mol (16%) too strongly, which by itself makes the side with HF too high.", "smiles": "F + O[Si]([SiH3])([SiH3])[SiH3] >> O[Si](F)([SiH3])[SiH3] + [SiH4]", "free_energy_at_25_C_kJ_per_mol": {"ωB97M-V": -133.3, "PBE0-D3(BJ)": -108.3, "r²SCAN-D4": -126.1, "LC-ωPBE-D3(BJ)": -116.9, "CCSD(T)": -126.3, "ωB97M-V in C-PCM": -134.7}, "energy_without_thermal_terms_by_ωB97M-V_kJ_per_mol": -126.2}, "starts_in_the_search": 8194, "series": ["Si–SiH₃, with OH or SiH₃ on the centre, in which what changes is the number of SiH₃ groups on the centre", "Si(OH)–SiH₃, with SiH₃ or GeH₃ on the centre, in which what changes is the number of GeH₃ groups on the centre", "M(OH) with three M′H₃ groups, one of which leaves, in which what changes is the elements M and M′", "Si(SiH₃)(OH)R–SiH₃, in which what changes is the group R on the centre", "Si(SiH₃)₂(OH)–SiH₃ with each etchant"], "structures_ang": {"the separate cluster": ["O 1.769 0.957 -0.796", "Si 0.400 0.199 -0.180", "Si 0.738 -2.098 -0.523", "Si 0.139 0.630 2.121", "Si -1.545 0.896 -1.312", "H 1.812 1.925 -0.749", "H 1.955 -2.570 0.191", "H -0.440 -2.839 0.001", "H 0.890 -2.403 -1.970", "H 1.317 0.153 2.893", "H -0.026 2.088 2.373", "H -1.073 -0.075 2.619", "H -1.761 2.358 -1.143", "H -2.724 0.178 -0.758", "H -1.449 0.602 -2.767"], "the reactants' complex": ["O -1.162 -0.276 -0.144", "Si -0.477 -0.567 -1.632", "Si 1.876 -0.432 -1.596", "Si -1.074 -2.692 -2.455", "Si -1.288 1.095 -3.081", "F -0.462 -1.538 1.900", "N -0.842 1.984 1.533", "O 1.978 1.950 1.726", "O -1.496 0.147 3.613", "O 1.967 -0.716 2.295", "H -0.879 -0.838 0.658", "H 2.390 -0.661 -2.975", "H 2.475 -1.459 -0.702", "H 2.341 0.906 -1.142", "H -0.592 -3.772 -1.550", "H -2.551 -2.824 -2.584", "H -0.466 -2.902 -3.797", "H -0.917 2.449 -2.589", "H -2.770 1.031 -3.196", "H -0.701 0.908 -4.435", "H 0.194 2.119 1.577", "H 2.382 2.065 0.853", "H -1.323 2.879 1.403", "H -1.053 1.329 0.752", "H 2.550 -1.226 1.714", "H 2.026 0.973 1.901", "H -1.100 -0.555 3.026", "H -0.926 0.176 4.395", "H 1.049 -1.069 2.121", "H -1.152 1.516 2.411"], "saddle 1": ["O -0.108 0.663 -1.179", "Si -0.476 -0.982 -1.087", "Si -1.019 -1.879 1.014", "Si 0.669 -2.436 -2.528", "Si -2.621 -0.814 -2.121", "F 1.497 -1.144 -0.124", "N 0.197 1.796 2.763", "O -1.505 2.208 0.574", "O 2.360 0.450 1.629", "O 2.315 1.920 -0.685", "H 0.811 0.962 -0.978", "H -2.480 -2.151 1.176", "H -0.321 -3.169 1.276", "H -0.646 -0.937 2.106", "H 1.171 -3.651 -1.829", "H 1.840 -1.744 -3.136", "H -0.173 -2.920 -3.663", "H -3.596 0.053 -1.388", "H -2.590 -0.287 -3.522", "H -3.268 -2.160 -2.210", "H 0.503 2.674 3.194", "H -0.456 2.000 1.966", "H -0.290 1.232 3.467", "H 1.031 1.267 2.406", "H -1.036 1.697 -0.133", "H -1.551 3.118 0.245", "H 3.106 0.074 2.118", "H 2.039 -0.261 0.985", "H 2.096 2.855 -0.552", "H 2.497 1.566 0.214"], "intermediate 1": ["O -1.776 -0.824 -1.941", "Si -1.145 0.501 -0.995", "Si 1.095 0.412 -1.657", "Si -2.257 2.412 -1.767", "Si -1.714 -0.026 1.215", "F -0.186 2.176 0.212", "N 1.678 1.767 1.974", "O 2.398 -0.977 2.139", "O -0.383 -3.092 -1.379", "O 0.731 -2.894 1.117", "H -2.731 -0.976 -1.884", "H 2.015 0.153 -0.521", "H 1.501 1.702 -2.279", "H 1.348 -0.653 -2.672", "H -3.295 2.093 -2.794", "H -1.314 3.373 -2.403", "H -2.955 3.129 -0.665", "H -0.536 -0.162 2.109", "H -2.478 -1.306 1.311", "H -2.587 1.034 1.792", "H 1.359 2.068 2.901", "H 1.919 0.750 2.009", "H 0.909 1.946 1.251", "H 2.516 2.303 1.729", "H 3.260 -1.100 1.714", "H 1.806 -1.643 1.710", "H 0.288 -3.162 -2.075", "H -0.922 -2.297 -1.624", "H 0.354 -2.931 0.202", "H 1.102 -3.776 1.270"], "saddle 2": ["O -1.155 -1.004 1.184", "Si -1.185 -1.762 -0.295", "Si 0.314 -3.565 -0.438", "Si -1.460 -0.269 -2.088", "Si 1.897 -0.490 -1.297", "F -2.680 -2.482 -0.177", "N 0.124 2.441 1.695", "O 1.281 -0.192 2.008", "O -2.509 1.378 1.508", "O 0.909 3.167 -0.939", "H -0.282 -0.747 1.574", "H -0.405 -4.840 -0.131", "H 0.869 -3.697 -1.809", "H 1.426 -3.447 0.540", "H -2.866 -0.328 -2.593", "H -1.209 1.132 -1.666", "H -0.573 -0.606 -3.230", "H 1.865 0.868 -1.996", "H 2.213 -1.328 -2.520", "H 3.320 -0.377 -0.754", "H 0.290 3.190 2.374", "H 0.670 1.599 1.954", "H 0.412 2.753 0.740", "H -0.887 2.181 1.686", "H 1.825 -0.713 2.618", "H 1.609 -0.403 1.102", "H -3.045 1.367 2.315", "H -2.137 0.468 1.432", "H 0.116 3.368 -1.461", "H 1.253 2.341 -1.333"], "intermediate 2": ["O 0.887 0.799 0.300", "Si 1.743 -0.415 -0.386", "Si 3.009 0.311 -2.240", "Si 2.891 -1.551 1.322", "Si -0.487 2.781 -1.764", "F 0.669 -1.510 -1.015", "N -2.095 -1.708 -0.039", "O -1.240 -1.951 2.640", "O -1.023 0.748 2.301", "O -2.972 0.990 0.249", "H 0.466 1.502 -0.364", "H 2.142 0.517 -3.429", "H 3.701 1.585 -1.911", "H 4.036 -0.712 -2.575", "H 3.893 -0.644 1.939", "H 1.927 -1.992 2.367", "H 3.590 -2.743 0.777", "H -0.328 4.292 -1.779", "H -0.400 2.529 -3.261", "H -2.016 2.752 -1.658", "H -1.805 -1.949 0.939", "H -2.497 -0.745 -0.035", "H -2.787 -2.379 -0.386", "H -1.261 -1.725 -0.640", "H -1.114 -0.966 2.630", "H -0.345 -2.317 2.713", "H -1.796 0.901 1.717", "H -0.267 0.772 1.671", "H -3.910 1.220 0.334", "H -2.611 1.610 -0.416"], "saddle 3": ["O 0.722 -0.940 -0.123", "Si 1.569 -0.130 0.998", "Si 3.553 0.707 0.049", "Si 1.833 -1.363 2.996", "Si -1.610 -2.682 0.878", "F 0.693 1.207 1.456", "N -1.552 2.126 -0.175", "O -2.799 -0.105 -1.447", "O -0.175 -0.094 -2.554", "O 0.282 2.574 -2.270", "H -0.141 -1.626 0.257", "H 4.456 -0.428 -0.284", "H 4.262 1.610 0.995", "H 3.253 1.460 -1.197", "H 2.837 -0.703 3.873", "H 2.315 -2.735 2.686", "H 0.553 -1.462 3.745", "H -2.937 -2.370 0.194", "H -2.046 -2.555 2.321", "H -1.605 -4.187 0.721", "H -2.177 2.880 0.125", "H -0.914 2.459 -0.936", "H -2.107 1.324 -0.542", "H -0.977 1.816 0.620", "H -2.868 -0.910 -0.897", "H -3.661 -0.018 -1.884", "H -1.134 -0.122 -2.353", "H 0.234 -0.406 -1.709", "H -0.031 3.058 -3.049", "H 0.171 1.613 -2.495"], "the products' complex": ["O -0.977 -0.657 0.361", "Si -2.010 0.409 -0.227", "Si -2.119 2.376 1.084", "Si -1.666 0.887 -2.521", "Si 2.274 1.365 -1.302", "F -3.546 -0.211 -0.167", "N 0.964 -0.301 2.174", "O 2.748 -1.996 0.757", "O 0.675 -2.205 -1.013", "O -1.708 -2.790 1.837", "H 0.022 -1.599 -0.552", "H -2.504 2.062 2.489", "H -3.107 3.351 0.544", "H -0.790 3.046 1.115", "H -2.884 1.479 -3.142", "H -0.562 1.873 -2.682", "H -1.300 -0.334 -3.290", "H 1.879 0.307 -2.261", "H 2.432 2.653 -2.023", "H 3.563 0.996 -0.665", "H 1.264 0.674 2.270", "H 0.142 -0.371 1.496", "H 0.699 -0.663 3.095", "H 1.744 -0.873 1.778", "H 2.072 -2.096 0.037", "H 3.504 -1.557 0.338", "H 0.870 -1.768 -1.856", "H 1.233 1.508 -0.260", "H -1.468 -2.007 1.274", "H -1.442 -3.559 1.313"], "held point 1": ["O -0.135 -0.751 1.219", "Si 0.194 -1.310 -0.300", "Si 2.342 -0.686 -1.033", "Si -1.731 -1.005 -1.614", "Si 0.147 1.989 -2.220", "F 0.311 -2.965 -0.122", "N 0.360 2.437 1.194", "O -2.086 1.101 1.934", "O -1.990 -4.611 0.420", "O 1.836 0.380 2.668", "H 0.612 -0.450 1.800", "H 2.394 -0.530 -2.506", "H 3.291 -1.781 -0.667", "H 2.817 0.550 -0.364", "H -2.524 -2.271 -1.600", "H -2.590 0.070 -1.060", "H -1.386 -0.709 -3.025", "H 0.916 3.304 -2.357", "H -1.213 2.514 -2.671", "H 0.578 1.372 -3.541", "H 0.407 2.142 0.182", "H -2.736 1.175 1.219", "H 1.049 1.896 1.745", "H 0.541 3.442 1.275", "H 1.771 0.326 3.635", "H -1.530 0.329 1.685", "H -2.635 -4.178 -0.160", "H -1.168 -4.113 0.266", "H 2.751 0.130 2.459", "H -0.593 2.202 1.539"]}, "run_times": ["search by a learned potential (OrbMol-v2) plus a model of solvation (30 atoms): 766 s on 32 vCPUs (Intel Xeon).", "convergence of saddles, with the descents to their ends, by B3LYP-D4 in C-PCM water, in PySCF, 5 runs (30 atoms): 831 to 2,182 s each on 8 vCPUs (AMD EPYC, Intel Xeon).", "relaxation of the lowest candidates by B3LYP-D4 in C-PCM water, in PySCF, 4 runs (30 atoms): 424 to 641 s each on 8 vCPUs (AMD EPYC).", "vibrations by B3LYP-D4 in C-PCM water, in PySCF, 8 runs (30 atoms): 514 to 896 s each on 32 vCPUs (AMD EPYC).", "search by a learned potential (OrbMol-v2) plus a model of solvation, 3 runs (12 to 15 atoms): 21 to 397 s each on 16 vCPUs (AMD EPYC, Intel Xeon).", "relaxation of the lowest candidates by B3LYP-D4 in C-PCM water, in PySCF, 5 runs (2 to 15 atoms): 12 to 152 s each on 4 vCPUs (AMD EPYC).", "vibrations by B3LYP-D4 in C-PCM water, in PySCF (15 atoms): 125 s on 16 vCPUs (AMD EPYC).", "vibrations by B3LYP-D4 in C-PCM water, in PySCF, 4 runs (2 to 15 atoms): 7 to 250 s each on 4 vCPUs (AMD EPYC).", "search by a learned potential (OrbMol-v2) plus a model of solvation, 2 runs (2 to 5 atoms): 11 to 16 s each on 4 vCPUs (AMD EPYC).", "def2-TZVPD single points in PySCF, in four functionals in SMD water, and in ωB97M-V also in C-PCM and a vacuum, 13 runs (2 to 30 atoms): 11 to 1,051 s each on 4 vCPUs (AMD EPYC)."]}